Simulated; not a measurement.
{"formula": "Si3N4", "space_group": "P31c", "property": "point defect", "of": {"defect": "N on Si's site", "site": ["Si", "6c", 0.082, 0.5125, 0]}, "method": {"name": "r²SCAN supercell at one k-point, searched from several starting structures in PBEsol, corrected for its size, and set against HSE06's band edges, with the energies of the states that are stable or nearly so from a larger supercell of 168 atoms", "program": "VASP 6.6.1, with our DFT code for the band edges and the permittivity, and pydefect 0.10.1 for the correction", "known_error": "This sort of defect wasn't checked systematically, but donors' levels deeper than 0.1 eV were 0.4 eV from measured ones on average, and anion vacancies' 0.6 eV; formation energies were 0.5 eV off for Schottky and Frenkel pairs, nearly all in halides, and a like calculation of neutral oxygen vacancies was 0.8 eV off; those tests had no larger supercell."}, "notes": ["N₂ is taken as no richer than at 1000 K and 1 bar, and all else is at 0 K.", "The remaining notes are on the crystal's structure and ground state.", "The gap in r²SCAN is typically 20 to 30% too narrow, by our tests."], "caution": "Some of these results are doubtful; see the notes after them.", "values": {"host_band_gap_eV": 6.13, "stable_charges": [1, 0, -1, -2, -3], "further_charges_may_be_stable": true, "transition_levels": [{"charges": "+1/0", "above_valence_band_eV": 1.22, "below_conduction_band_eV": 4.92}, {"charges": "0/-1", "above_valence_band_eV": 3.17, "below_conduction_band_eV": 2.97}, {"charges": "-1/-2", "above_valence_band_eV": 3.56, "below_conduction_band_eV": 2.57}, {"charges": "-2/-3", "above_valence_band_eV": 4.18, "below_conduction_band_eV": 1.95}], "formation_energy_with_fermi_level_at_valence_band_top_eV": {"+1": 8.22, "0": 9.44, "-1": 12.61, "-2": 16.18, "-3": 20.36}, "formation_energy_with_fermi_level_in_mid_gap_eV": 9.44, "growth_for_these_energies": {"favours_the_defect": "most", "chemical_potentials_from_elements_at_0_K_eV": {"N": -1.03, "Si": -1.61}, "in_equilibrium_with": ["N₂ gas at 1000 K and 1 bar"]}, "opposite_growth": {"chemical_potentials_from_elements_at_0_K_eV": {"N": -2.24, "Si": 0.0}, "in_equilibrium_with": ["elemental Si"], "adds_to_formation_energy_eV": 2.82}, "unpaired_electrons": {"+1": 0, "0": 1, "-1": 0, "-2": 1, "-3": 0}, "capture_of_a_carrier": {"charge_before": -1, "captures": "hole", "zero_phonon_line_eV": 3.17, "relaxation_energy_eV": 1.24, "mean_phonon_energy_meV": 56, "huang_rhys_factor": null, "classical_barrier_to_nonradiative_capture_eV": 0.76, "emission_peak_if_radiative_eV": 1.93, "emission_width_at_300_K_eV": 0.69}}, "structure": {"cell": {"a": 7.752, "c": 5.62}, "sites": [["Si", "6c", 0.082, 0.5125, 0], ["Si", "6c", 0.0863, 0.8329, 0.2921], ["N", "2a", 0, 0, 0.2927], ["N", "2b", "1/3", "2/3", 0.9444], ["N", "6c", 0.0034, 0.6852, 0.0386], ["N", "6c", 0.0455, 0.3902, 0.2727]], "relaxed_in": "r²SCAN", "starting_structure": "a calculated one from the Materials Project"}, "ground_state": {"method": "r²SCAN", "program": "our DFT code", "energy_above_hull_meV_per_atom": 0, "magnetic_order": "none"}, "notes_on_the_results": {"notes": ["Charges from +1 to −3 were calculated, in a supercell of 84 atoms whose images lie 9.6 Å apart. There, at one mean-value k-point, away from Γ, VASP relaxed 50 defect structures with PBEsol, and then, with r²SCAN, the best at each charge that the defect held. A relaxation stops, often at its first step in the second functional, once it is predicted to gain under 4 meV more in the first or 8 meV in the second, and that gain is counted. One that runs out of steps may have up to 50 meV left. The size correction (after Kumagai and Oba) uses a static permittivity of 7.6 to 7.8 by axis. Each of two sites of Si had its own search through the charges. The numbers here are for the site Si1, on which the defect costs least in r²SCAN, to within 0.05 eV, at a charge of 0.", "Aligned by the mean electrostatic potential, HSE06's valence-band top lies 0.70 eV below r²SCAN's, and its conduction-band bottom 0.10 eV above r²SCAN's, whose gap is 5.33 eV with the supercell's settings. Unless it is said below, a deep level stays put while those edges move, so its depth changes by that edge's shift.", "With r²SCAN, VASP also relaxed the states that are stable or nearly so in a larger supercell, of 168 atoms whose images lie 13.4 Å apart, and corrected them likewise. That changed their energies by −0.02 eV at +1, 0.00 eV at 0, +0.03 eV at −1, 0.00 eV at −2 and −0.17 eV at −3. The results include those changes, while the structures, the relaxation that follows a capture and any other state's energy are the first cell's. Counting from the valence-band top, the first cell alone gave (+1/0) at 1.19 eV; (0/−1) at 3.14 eV; (−1/−2) at 3.60 eV; (−2/−3) at 4.35 eV. A still larger cell might move (−2/−3) by up to as much again, either way.", "At a charge of +1, it has 4 N at 1.48 to 1.60 Å, where Si had 4 N at 1.74 Å. At a charge of 0, with one unpaired electron and 74% of the atoms' spin on two N, it has 3 N at 1.42 to 1.48 Å, where Si had 4 N at 1.74 Å, and lies 0.4 Å off the site. At a charge of −1, it has 3 N at 1.43 to 1.48 Å, where Si had 4 N at 1.74 Å, and lies 0.4 Å off the site. At a charge of −2, with one unpaired electron and 73% of the atoms' spin on one N, it has 2 N at 1.46 Å, where Si had 4 N at 1.74 Å, and lies 0.5 Å off the site. At a charge of −3, it has 2 N at 1.44 to 1.73 Å, where Si had 4 N at 1.74 Å, and lies 1.5 Å off the site.", "At a charge of −1 the defect can capture a hole from the valence-band top, which frees 3.17 eV. The atoms then move, by 5.8 amu^½ Å in mass-weighted distance, and give 1.24 eV to phonons, so the emission peaks at 1.93 eV. Of that relaxation, 0.24 eV is the correction for the cell's size, mostly for the ions' polarisation beyond it. The motion and its forces are only those within the cell. By the forces that set off that motion, the phonons' mean energy is 56 meV, and so the Huang–Rhys factor is 22. That makes the band 0.62 eV wide at half its height in the cold, and 0.69 eV at 300 K. The two states' parabolas cross 0.76 eV up, which is the classical barrier to capture without light. Any error in HSE06's gap passes into these energies. Stiff modes rule the phonons' mean energy, and far softer ones the atoms' motion, so that Huang–Rhys factor can't be trusted. The hole is taken from its band's edge, though by this method it first traps itself in this crystal, by perhaps 0.29 eV, which would lower the zero-phonon line by as much. In our tests in GaN, this method's emission peaks were 0.15 to 0.9 eV too low.", "The levels on the other site are only for information, and are from r²SCAN's energies in the first supercell, counted from HSE06's valence-band top. On Si2 it costs 0.27 eV less in mid-gap, and has (+1/0) at 1.38 eV; (0/−1) at 2.29 eV; (−1/−2) at 3.56 eV; (−2/−3) at 4.60 eV.", "A separate search, for the crystal's doping limits, found this defect lower in the first supercell, with a formation energy at the valence-band top of 12.28 eV at a charge of −1, 15.88 eV at −2, 20.35 eV at −3, 24.70 eV at −4, 29.95 eV at −5 and 43.64 eV at −7, though perhaps on another site. So a stable charge or a level may be missing or wrong here.", "The size correction reaches 2.8 eV in the first supercell, so the energy at a charge of −3 is less sure. Only the nearest neighbours are listed, so longer bonds may be left out. An element's sites are numbered in the order in which the structure lists them. HSE06 often makes so wide a gap too narrow, by a few tenths of an eV or, in the widest, by over 2 eV, so levels may lie further from one edge or both than is given, and one just inside the true gap may be missed. The edges' error also passes into the formation energies of charged states, and of those with a shallow or localised carrier.", "Another form of this crystal is 3 meV per atom lower, so this one may be unstable to a distortion that this supercell can't hold."]}, "run_times": {"this_property": ["Our DFT code, r²SCAN single point (28 atoms, 36 k-points): 8 s on 4 vCPUs (AMD EPYC).", "Our DFT code, HSE06 single point with band energies (28 atoms, 24 k-points, bands at 1 k-point): 51 s on 16 vCPUs (AMD EPYC).", "Our DFT code, r²SCAN single point with band energies (28 atoms, 80 k-points, bands at 4 k-points): 10 s on 4 vCPUs (AMD EPYC).", "Our DFT code, r²SCAN DFPT Γ-point phonons, permittivity and Born charges with their ground state (28 atoms, 36 k-points, 36-point k-mesh for the density and further k-points of its own for the field's response): 52 s on 16 vCPUs (AMD EPYC).", "pydefect, finite-size charge corrections, 57 runs: 1 to 3 s each on 4 vCPUs, summing to 1.9 min.", "Its runs, timed or not, include those on the perfect crystal, and any on an element, but not those behind its hull of competing phases."]}}